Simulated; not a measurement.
{"formula": "Cu2CdSnS4", "space_group": "Pmn2_1", "property": "point defect", "of": {"defect": "Sb on Sn's site"}, "method": {"name": "HSE06 supercell at one k-point, with the atoms held where r²SCAN left them after a search in PBEsol, and corrected for its size", "program": "VASP 6.6.1, with our DFT code for the band gap and the permittivities, our DFT code for the step to the valence-band top, and pydefect 0.10.1 for the correction", "known_error": "Twenty donors' levels were 0.13 eV from measured ones on average, but the eight deeper than 0.1 eV were 0.3 off and the worst 1.2. Any check of this hybrid's levels against measurement, here or in the notes, used r²SCAN's step from the supercell's highest filled level to the valence-band top. None was repeated with the hybrid's own step, which is used here. That step is calculated in our DFT code, and is taken to be the same in VASP."}, "notes": ["Only the nearest neighbours are listed, so longer bonds may be left out.", "The remaining notes are on the crystal's structure and ground state.", "r²SCAN puts Cu's and Ag's filled d levels too high, so such a compound's gap is typically 0.6 to 1.1 eV too narrow, and can close."], "caution": "Some of these results are doubtful; see the notes after them.", "values": {"host_band_gap_eV": 1.13, "stable_charges": [1, -1], "further_charges_may_be_stable": true, "transition_levels": [{"charges": "+1/-1", "above_valence_band_eV": 0.65, "below_conduction_band_eV": 0.48}]}, "structure": {"cell": {"a": 7.853, "b": 6.719, "c": 6.43}, "sites": [["Cu", "4b", 0.2504, 0.1677, 0], ["Cd", "2a", 0, 0.3335, 0.5015], ["Sn", "2a", 0, 0.6737, 0.9994], ["S", "2a", 0, 0.3235, 0.8981], ["S", "2a", 0, 0.6951, 0.3787], ["S", "4b", 0.257, 0.1477, 0.3573]], "relaxed_in": "r²SCAN", "starting_structure": "a guess, made by putting other elements into a known structure and scaling its cell"}, "ground_state": {"method": "r²SCAN", "program": "our DFT code", "energy_above_hull_meV_per_atom": 9, "magnetic_order": "none"}, "notes_on_the_results": {"notes": ["Charges from +1 to −1 were calculated, in a supercell of 64 atoms whose images lie 12.2 Å apart. There, at one mean-value k-point, away from Γ, VASP relaxed eleven defect structures with PBEsol, and then, with r²SCAN, the best at each charge that the defect held. A relaxation stops, often at its first step in the second functional, once it is predicted to gain under 4 meV more in the first or 8 meV in the second, and that gain is counted. One that runs out of steps may have up to 50 meV left. The size correction (after Kumagai and Oba) uses a static permittivity of 10.8 to 11.8 by axis, from our DFT code's perturbation theory with r²SCAN. That functional gives this crystal a direct gap of only 0.33 eV, so the permittivity is a rough one, from a coarse k-mesh that avoids the points of high symmetry.", "VASP then ran HSE06 on three of the defect's structures and on the perfect cell, with the atoms held. Those are the states that were stable in r²SCAN or might become so, and the hybrid hasn't tested any other charge. The valence-band top is the perfect cell's highest level, moved by HSE06's own step from its k-point to the true top, and the gap of 1.1 eV is HSE06's by our DFT code. These values leave out spin–orbit coupling, which narrows the ground state's gap by 0.02 eV. The step from the perfect cell's highest filled level to the valence-band top is 0.16 eV, by two HSE06 runs in our DFT code on r²SCAN's structures: the perfect supercell at its one k-point, and the crystal's own cell on a k-mesh. Having only one k-point shifts that level, usually downwards through the exact exchange, and counting the step from it cancels that error.", "As the Fermi level rises through the gap, the defect's charge goes from +1 to −1. (+1/−1) lies 0.65 eV above the valence-band top and 0.48 eV below the conduction-band bottom. It takes more than one electron at once, but there the charge 0 lies 0.02 eV higher, so near that a negative U isn't shown.", "Counting from the valence-band top, the study from r²SCAN's energies, in the same gap, has (+1/0) at 0.68 eV; (0/−1) at 0.75 eV.", "At a charge of +1, it has 4 S at 2.45 Å, where Sn had 4 S at 2.44 Å. At a charge of −1, it has 3 S at 2.51 Å, where Sn had 4 S at 2.44 Å (of which 1 S is now 3.13 Å away), and one S atom has moved 0.9 Å away from the defect's site.", "Not every starting structure settled in the search for a distortion that traps an electron at a charge of +1, so a lower state at a charge of 0 may have been missed.", "Another form of this crystal is 3 meV per atom lower, so this one may be unstable to a distortion that this supercell can't hold."]}, "run_times": {"this_property": ["Our DFT code, r²SCAN single point (16 atoms, 36 k-points): 21 s on 4 vCPUs (Intel Xeon).", "Our DFT code, HSE06 single point with band energies (16 atoms, 54 k-points, bands at 1 k-point): 5.2 min on 16 vCPUs (Intel Xeon).", "Our DFT code, r²SCAN single point with band energies (16 atoms, 64 k-points, bands at 4 k-points): 25 s on 4 vCPUs (Intel Xeon).", "Our DFT code, r²SCAN DFPT permittivity and Born charges with their ground state (16 atoms, 36 k-points): 6.5 min on 16 vCPUs (Intel Xeon).", "Our DFT code, r²SCAN DFPT Γ-point phonons with their ground state (16 atoms, 36 k-points): 57 min on 16 vCPUs (Intel Xeon).", "pydefect, finite-size charge corrections, 18 runs: 2 to 3 s each on 4 vCPUs, summing to 39 s.", "Our DFT code, HSE06 single point of the perfect supercell for the step to the valence-band top (64 atoms, 1 k-point): 69 s on 16 vCPUs (Intel Xeon).", "Our DFT code, HSE06 single point with band edges for the step to the valence-band top (16 atoms, 64 k-points): 74 s on 16 vCPUs (Intel Xeon).", "Its runs, timed or not, include those on the perfect crystal, and the semilocal search for the defect's structures."]}}